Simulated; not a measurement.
{"reaction": "YCp3(SMe2) → YCp3 + Me2S", "what": "Loss of SMe2 from tris(cyclopentadienyl)(dimethyl sulfide)yttrium as a neutral molecule, in the gas", "ligands": {"Cp": "cyclopentadienyl", "SMe2": "dimethyl sulfide"}, "about": "Each species is calculated as one uncharged molecule in vacuum, in its lowest form found, whatever its form in a real solid, liquid or vapour. Molecules are chosen to fill series, and some have never been made.", "series": ["Loss of L from YCp3L as a neutral molecule, in the gas"], "method": {"program": "The DFT code, in Gaussian basis sets, with all electrons and scalar relativity (X2C).", "structures": "Shapes, conformers and spins were searched with the learned potential OrbMol-v2. The lowest few of each spin were then relaxed in PBE0-D3(BJ), which also gave the harmonic vibrations. That used x2c-TZVPPall on C and H, and the energies' basis on other atoms.", "energies": "Single points on those structures, each with a search for lower electronic states, in x2c-TZVPPall (quadruple zeta from K on) with added diffuse functions, and with no counterpoise correction. Open shells are unrestricted, and so is a singlet where that lowers it. Each species has the spin that is lowest in ωB97M-V, which is the main method. ωB97M(2) is a double hybrid.", "CCSD(T)": "On restricted Hartree–Fock orbitals, in x2c-TZVPPall, plus MP2's change on going to x2c-QZVPPall with added diffuse functions. Hf to Hg instead have cc-pwCVTZ-PP and cc-pwCVQZ-PP, with core potentials. The valence is correlated, with any shells just under it, and the rest is frozen. It isn't extrapolated to a complete basis.", "thermal_terms": "An ideal gas at 1 bar, of rigid rotors with PBE0-D3(BJ)'s unscaled harmonic vibrations. The entropy of modes under about 100 cm⁻¹ is damped by Grimme's formula. Only one conformer counts, so entropies and free energies of floppy molecules are rough. All the methods share these terms, and the spin–orbit shift.", "charges_and_bond_orders": "Intrinsic charges and spin populations come from the DFT code's own form of intrinsic atomic orbitals, and bond orders are Wiberg–Mayer indices in similar orbitals.", "spin_orbit_coupling": "Its shift is that of self-consistent two-component PBE0, in a triple-zeta basis with spin–orbit core potentials on heavy atoms. A light degenerate radical has its first-order lowering instead, and a free F, Cl or Br atom has its hydride's shift plus that lowering (an atom's from the DFT code's built-in PBE atom)."}, "check_against_measurements": "This reaction counts as unchecked, as the check had too few cases like it. On 25 measured binding enthalpies of neutral ligands (mostly CO on transition metals, and amines and ethers on group 13), ωB97M-V is off by a mean of 13 kJ/mol (12%), and misses the marks that were set beforehand.", "check_of_the_search": "Of 139 random reactions that were searched again, with 2.5 times the effort and other random starts, 0 of 263 species and 2 of 32 saddles came out over 4 kJ/mol lower. The largest fall in a barrier was 41 kJ/mol (13%). The reaction enthalpies moved by a mean of 0.1 kJ/mol (0.04%). That leaves out 1 whose repeat hadn't ended.", "products_less_reactants": {"enthalpy_at_298_K_kJ_per_mol": {"ωB97M-V": 65.8, "PBE0-D3(BJ)": 64.1, "r²SCAN-D4": 64.1, "ωB97M(2)": 66.7, "CCSD(T)": 66.3}, "agreement": "The 5 values agree on its sign. They span 3 kJ/mol, or 4% of ωB97M-V's.", "its_parts_kJ_per_mol": {"ωB97M-V electronic energy": 72.1, "spin–orbit shift": 0.0, "PBE0-D3(BJ) zero-point energy": -5.6, "heating to 298 K": -0.7}, "PBE0-D3(BJ)_entropy_at_298_K_J_per_mol_K": 160, "ωB97M-V_Gibbs_energy_at_1_bar_kJ_per_mol": {"298 K": 18, "500 K": -15, "700 K": -47}, "D3(BJ)_dispersion's_part_of_PBE0's_value_kJ_per_mol": 32.4}, "the_broken_bond_in_PBE0-D3(BJ)": {"ligand": "SMe2", "distances_Å": {"Y–S": 2.901}, "bond_order": 0.38, "relaxed_force_constant_N_per_m": 45, "ligand's_intrinsic_charge_e": 0.21, "ligand's_Bader_charge_e": 0.04, "electronic_energy_to_part_the_unrelaxed_fragments_kJ_per_mol": 85, "their_relaxation_afterwards_kJ_per_mol": {"the rest": -14, "the ligand": 0}}, "ceilings_on_the_rate": {"method": "A rough ceiling, as no path was searched: the equilibrium constant, times the rate at which the two products would rejoin if every collision of hard spheres 5 Å across did so, and at most kT/h. A barrier to rejoining, a change of spin or the need to line up makes the real rate lower, perhaps by powers of ten. It's the forward rate alone, in the high-pressure limit, so a small molecule at a reactor's pressure can be far slower, and a surface far faster. The rates aren't checked against measurements, and an error of 10 kJ/mol changes one 8-fold at 300 °C. The methods share their entropies, whose error can be tenfold too, and isn't in the spread.", "200 °C": {"log10_of_the_rate_per_s": {"ωB97M-V": 10.9, "PBE0-D3(BJ)": 11.1, "r²SCAN-D4": 11.1, "ωB97M(2)": 10.8, "CCSD(T)": 10.8}, "spread_across_methods_in_powers_of_ten": 0.3, "in_ωB97M-V": {"set_by": "the products' parting", "ΔH_kJ_per_mol": 63, "log10_of_the_prefactor_of_exp(−ΔH/RT)_per_s": 17.9}}, "300 °C": {"log10_of_the_rate_per_s": {"ωB97M-V": 12.1, "PBE0-D3(BJ)": 12.3, "r²SCAN-D4": 12.3, "ωB97M(2)": 12.0, "CCSD(T)": 12.1}, "spread_across_methods_in_powers_of_ten": 0.2, "in_ωB97M-V": {"set_by": "the products' parting", "ΔH_kJ_per_mol": 61, "log10_of_the_prefactor_of_exp(−ΔH/RT)_per_s": 17.7}}, "400 °C": {"log10_of_the_rate_per_s": {"ωB97M-V": 13.0, "PBE0-D3(BJ)": 13.1, "r²SCAN-D4": 13.1, "ωB97M(2)": 12.9, "CCSD(T)": 12.9}, "spread_across_methods_in_powers_of_ten": 0.2, "in_ωB97M-V": {"set_by": "the products' parting", "ΔH_kJ_per_mol": 60, "log10_of_the_prefactor_of_exp(−ΔH/RT)_per_s": 17.6}}}, "species": [{"species": "YCp3(SMe2)", "name": "tris(cyclopentadienyl)(dimethyl sulfide)yttrium", "formula": "C17H21SY", "spin": "singlet", "starts_relaxed": {"by the learned potential": 48, "by DFT, until clearly higher": 1}, "in_PBE0-D3(BJ)": {"bonds_to_the_centre": [{"ligand": "Cp", "count": 3, "binds": "by 5 of its 5 possible donor atoms", "distances_Å": {"Y–C": [2.684, 2.686, 2.693, 2.72, 2.733]}, "sum_of_those_bonds'_orders": 0.96, "ligand's_intrinsic_charge_e": -0.43}, {"ligand": "SMe2", "count": 1, "distances_Å": {"Y–S": 2.901}, "bond_order": 0.38, "relaxed_force_constant_N_per_m": 45, "ligand's_intrinsic_charge_e": 0.21}], "angles_degrees": {"Cp–Y–Cp": [118, 119], "Cp–Y–S": [95, 96, 101]}, "centre's_charge_e": {"intrinsic": 1.11, "Bader": 1.93}, "dipole_moment_D": 3.82, "highest_filled_level_eV": -5.36, "orbital_gap_eV": 4.92, "zero_point_energy_kJ_per_mol": 865.5, "entropy_at_298_K_J_per_mol_K": 607, "strongest_harmonic_infrared_bands_[cm⁻¹,km/mol]": [[266, 61], [779, 123], [791, 366], [800, 193], [1040, 64]], "atoms_Å": "Y 0.000 0.000 0.000; C -0.006 0.604 2.624; C 1.068 -0.280 2.446; C 2.057 0.377 1.685; C 1.607 1.687 1.429; C 0.330 1.825 1.989; H -0.914 0.395 3.169; H 1.130 -1.290 2.820; H 3.012 -0.036 1.395; H 2.142 2.446 0.881; H -0.260 2.730 1.979; C -1.764 -1.837 -0.908; C -2.156 -1.618 0.433; C -1.155 -2.127 1.271; C -0.124 -2.638 0.457; C -0.516 -2.479 -0.889; H -2.333 -1.579 -1.788; H -3.091 -1.190 0.761; H -1.165 -2.112 2.349; H 0.783 -3.112 0.800; H 0.048 -2.794 -1.752; C 1.953 0.894 -1.595; C 1.464 -0.271 -2.225; C 0.179 0.012 -2.725; C -0.138 1.334 -2.376; C 0.960 1.883 -1.677; H 2.921 1.000 -1.131; H 2.002 -1.200 -2.340; H -0.455 -0.671 -3.268; H -1.033 1.871 -2.653; H 1.022 2.888 -1.290; C -3.158 1.763 1.558; S -2.248 1.832 0.010; C -3.536 1.253 -1.100; H -4.037 2.404 1.491; H -2.502 2.136 2.340; H -3.453 0.741 1.793; H -3.103 1.183 -2.095; H -3.893 0.270 -0.798; H -4.359 1.967 -1.113"}}, {"species": "YCp3", "name": "tris(cyclopentadienyl)yttrium", "formula": "C15H15Y", "spin": "singlet", "starts_relaxed": {"by the learned potential": 32, "by DFT, until clearly higher": 1}, "in_PBE0-D3(BJ)": {"bonds_to_the_centre": [{"ligand": "Cp", "count": 3, "binds": "by 5 of its 5 possible donor atoms", "distances_Å": {"Y–C": [2.656, 2.656, 2.673, 2.674, 2.71]}, "sum_of_those_bonds'_orders": 0.99, "ligand's_intrinsic_charge_e": -0.42}], "angles_degrees": {"Cp–Y–Cp": [120]}, "centre's_charge_e": {"intrinsic": 1.26, "Bader": 1.95}, "dipole_moment_D": 0.0, "highest_filled_level_eV": -5.59, "orbital_gap_eV": 4.24, "zero_point_energy_kJ_per_mol": 661.1, "entropy_at_298_K_J_per_mol_K": 484, "strongest_harmonic_infrared_bands_[cm⁻¹,km/mol]": [[229, 22], [281, 79], [793, 476], [804, 174], [1041, 89]], "atoms_Å": "Y 0.000 0.000 0.000; C 0.052 1.535 2.188; C -0.805 2.228 1.315; C -0.048 2.664 0.214; C 1.295 2.279 0.428; C 1.357 1.582 1.646; H -0.228 1.089 3.132; H -1.864 2.375 1.453; H -0.419 3.237 -0.625; H 2.125 2.491 -0.228; H 2.243 1.162 2.096; C -2.144 -0.526 -1.505; C -2.591 0.342 -0.482; C -2.529 -0.355 0.735; C -2.044 -1.657 0.468; C -1.835 -1.766 -0.918; H -2.096 -0.293 -2.560; H -2.926 1.358 -0.619; H -2.809 0.028 1.704; H -1.906 -2.444 1.195; H -1.474 -2.639 -1.436; C 1.263 -2.271 -0.556; C 2.141 -1.571 0.303; C 2.639 -0.459 -0.398; C 2.040 -0.441 -1.670; C 1.200 -1.574 -1.773; H 0.740 -3.185 -0.316; H 2.419 -1.867 1.305; H 3.338 0.268 -0.017; H 2.227 0.284 -2.449; H 0.621 -1.854 -2.639"}}, {"species": "Me2S", "name": "dimethyl sulfide", "formula": "C2H6S", "smiles": "CSC", "spin": "singlet"}], "run_times": ["search over shapes, conformers and spins, with the learned potential OrbMol-v2, 3 runs (9 to 40 atoms): 14 to 387 s each on 4 vCPUs (AMD EPYC).", "PBE0-D3(BJ) relaxations and vibrations, in the DFT code, 2 runs (31 to 40 atoms): 228 to 964 s each on 16 vCPUs (AMD EPYC).", "single points in four functionals, with PBE0's charges and bond orders, in the DFT code, 2 runs (31 to 40 atoms): 197 to 460 s each on 16 vCPUs (AMD EPYC).", "PBE0-D3(BJ) relaxations and vibrations, in the DFT code (9 atoms): 12 s on 4 vCPUs (AMD EPYC).", "single points in four functionals, with PBE0's charges and bond orders, in the DFT code (9 atoms): 29 s on 4 vCPUs (AMD EPYC).", "PBE0 single points without and with spin–orbit coupling, in the DFT code, 2 runs (31 to 40 atoms): 23 to 81 s each on 16 vCPUs (AMD EPYC).", "CCSD(T) in a triple-zeta basis, and MP2 in a quadruple-zeta one, in the DFT code, 2 runs (31 to 40 atoms): 110 to 239 s each on one H200.", "PBE0 single points without and with spin–orbit coupling, in the DFT code (9 atoms): 4 s on 4 vCPUs (AMD EPYC).", "CCSD(T) in a triple-zeta basis, and MP2 in a quadruple-zeta one, in the DFT code (9 atoms): 10 s on 8 vCPUs (AMD EPYC).", "PBE0-D3(BJ) single points of the two unrelaxed fragments, in the DFT code (31 atoms): 48 s on 16 vCPUs (AMD EPYC)."]}